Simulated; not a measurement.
{"formula": "Pt2RhIn", "space_group": "I4/mmm", "property": "plasma frequency and Fermi velocity", "method": {"name": "r²SCAN", "program": "The DFT code and BoltzTraP2 26.3.1", "known_error": "In our tests on 28 metals, its plasma frequencies missed the measured ones by 13% in the median and were mostly too high, most of all in the magnets Fe and FeSn, at 1.7 and 2.6 times the measured."}, "notes": ["BoltzTraP2 interpolated the bands from 657 irreducible k-points. The sums over the Fermi surface are at 300 K, without spin–orbit coupling. The plasma frequency is Drude's, unscreened. All electrons are taken to have one mean free path λ, which isn't calculated. Correlations that make electrons heavier are left out.", "These are the figures of the magnetic order that is given, and can change much with that order.", "The remaining notes are on the crystal's structure and ground state.", "The magnetic orders were compared without spin–orbit coupling, which is strong on Rh, and can change which is lowest.", "r²SCAN can give a metal moments that are too large, or that the real one lacks, and can choose the wrong order."], "structure": {"cell": {"a": 4.017, "c": 7.916}, "sites": [["Pt", "4d", 0, 0.5, 0.25], ["Rh", "2a", 0, 0, 0], ["In", "2b", 0, 0, 0.5]], "relaxed_in": "r²SCAN", "starting_structure": "a calculated one from the Alexandria database"}, "values": {"plasma_frequency_eV": 5.06, "rms_fermi_velocity_1e5_m_per_s": 4.63, "resistivity_times_mean_free_path_1e-16_ohm_m2": 11.0, "lowest_plasma_frequency_eV": 5.06, "highest_plasma_frequency_eV": 5.07, "resistivity_times_mean_free_path_along_best_axis_1e-16_ohm_m2": 10.1, "resistivity_times_mean_free_path_along_worst_axis_1e-16_ohm_m2": 13.6, "spin_polarisation_of_current_percent": 42}, "ground_state": {"method": "r²SCAN", "program": "dft", "energy_above_hull_meV_per_atom": 71, "magnetic_order": "ferromagnetic"}, "notes_on_the_results": {"notes": ["The plasma frequency is 5.06 eV in the ab plane and 5.07 along c, with a root mean square of 5.06.", "The resistivity times λ is 10.1 × 10⁻¹⁶ Ω m² in the ab plane and 13.6 along c, with a harmonic mean of 11.0.", "The mean plasma frequency is 4.27 eV for the majority spin and 2.72 eV for the minority spin, which add in squares. In these sums the two spins have 0.21 and 0.53 states per eV and atom, with root-mean-square velocities of 7.37 and 2.93 × 10⁵ m/s. With one relaxation time, the current's spin polarisation is 42%, in favour of the majority spin."]}, "run_times": {"this_property": ["r²SCAN single point with band energies, 5 runs (4 atoms, 3,456 k-points, spin-polarised): from 6 s (bands at 105 k-points) to 16 s (bands at 657 k-points) on 16 vCPUs, summing to 56 s.", "BoltzTraP2, band interpolation and Boltzmann transport, 3 runs (4 atoms, 9 bands): from 22 s (657 irreducible k-points) to 29 s (301 irreducible k-points) on 4 vCPUs (Intel Xeon), summing to 79 s.", "Together these used 20 vCPU-minutes."]}}